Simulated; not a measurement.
{"defect": "a dangling bond on Si, backed by three O", "passivant": "Cl", "place": "4.6 Å into the amorphous SiO₂ from interface 1, the Si face, (0001), of 4H-SiC under SiO₂", "stack": "SiO₂ on the polar faces of 4H-SiC", "series": ["one dangling bond's passivants (at H189, a dangling bond on Si, backed by three O) in a stack of SiO₂ on the polar faces of 4H-SiC, by the passivant", "Cl on the dangling bonds in a stack of SiO₂ on the polar faces of 4H-SiC"], "model": "The clean cell has 282 atoms and is 11.1 × 11.1 Å in the plane. It repeats 15 Å of 4H-SiC and 11 Å of amorphous SiO₂, with no vacuum. In the plane the 4H-SiC has r²SCAN's lattice constant (a = 3.078 Å). The film is one small, fully bonded network of about 2.2 g/cm³, which stands in for the glass. Interface 1 has 11 Si–O bonds to the film, with one C adatom on three Si. Interface 2 has eight C–Si and three C–O bonds to the film. The cell is one of 48 networks that were annealed by switching bonds under a model of springs, with eight H atoms on chosen sorts of site. The learned potential PET-MAD relaxed the lowest, and r²SCAN chose among eight for a low energy, a clean gap, a small field in the channel and a usual density. The cell was aged until 47 anneals and pushes with PET-MAD proposed nothing that r²SCAN put 0.01 eV lower. r²SCAN then relaxed its atoms and its period. A real interface has many local structures, and this is only one.", "method": "Plane-wave PAW DFT in our DFT code, with waves that fade out about a cutoff of 510 eV and end at 561, the one k-point (¼, ¼, ¼) and 0.01 eV of Gaussian smearing. The meta-GGA r²SCAN and the screened hybrid HSE06 each relaxed all the atoms, at a fixed lattice. The learned potential PET-MAD, which knows no charge, relaxed 12 starts of the bare defect and 40 with the passivant, and proposed their forms. Rough neutral single points, and then the relaxed states' orbitals, suggested which charges could be stable with the Fermi level between about -1.6 and 4.7 eV on HSE06's scale below. No charge past ±4 was tried, nor past ±2 in a cell that differs from the clean one only by an O atom or an added H. r²SCAN relaxed the likeliest forms, and any that were built by rule, with the charge +1, 0 or −1 when bare and 0 with the passivant. In each charge that the passivated one held, it also relaxed any new form among the lowest two that another learned potential found from those forms and 32 or more distortions. For the passivated defect that search had two rounds, whose starts and forms are counted together, repeats included. The second had more and other distortions, and handed up to twice as many forms to r²SCAN. HSE06 relaxed the lowest of them, and further starts. Each charge's lowest state was then solved again with a free spin and a search for lower electronic states. A charge counts only if it stays at the defect, and its periodic images are removed by this study's own solution of Komsa and Pasquarello's model for layered dielectrics. The single points are only of the charges that HSE06 holds. So small a cell can't show a shallow level. A layer's band edges are calculated apart, in the same functional on a k-mesh, and lined up by the potential at its inner atoms. They are the bulk material's, and lack a thin layer's confinement, though a monolayer's are those of the lone sheet. A crystal's have r²SCAN's shift from spin–orbit coupling, which nothing else has, and a glass's lie in the tails of its bands. No energy has vibrations or temperature.", "known_errors": "Against 10 measured activation energies of H₂'s reaction with dangling bonds and of the H's loss, with zero-point terms, HSE06 was 0.35 eV off on average (16% of their size). That missed our marks, but beat predicting no change between like cases. The others' mean misses were: HISS 0.36 eV (17%), r²SCAN 0.39 eV (18%). At the Si and Ge of a channel, its barriers counted from H₂ in the gas were on average 0.33 eV too low (21%), and its energies to free an H atom 0.48 eV too high (18%). Some of the measured barriers count from H₂ dissolved in the oxide, which could move that first error by 0.1 eV (6%) either way. Those are all in Si, SiGe, SiC or SiO₂, and no other material's, passivant's or step's energy was checked. r²SCAN's anharmonic X–H stretches were on average 2.6% from 12 measured ones, some of them on free surfaces. That failed our check, as it did no better between like cases than predicting no change. Against 10 measured levels of dangling bonds at Si and SiC under SiO₂, HSE06 was 0.58 eV off on average (28% of the gap). That failed our check, as it did no better between like cases than predicting no change. On Si its +1/0 levels were on average 0.31 eV too low (28%), and its 0/−1 levels 0.13 eV too high (12%). On SiC those of a C adatom over a second-layer C, which may not be the measured centre, were 2.01 eV too high (62%). On the hollow site, which was tried afterwards, its +1/0 level was 0.43 eV too low (13%), and its 0/−1 level 0.92 eV too high (28%). Against 46 measured levels of main-group defects in bulk crystals, placed in the middle of such stacks' channels, HSE06 gave a value for 43, and was 0.13 eV off on average (7% of the gap). That missed our marks, but beat predicting no change between like cases. Against 24 measured levels of transition metals placed likewise, HSE06 was 0.18 eV off on average (13% of the gap). That passed our check. Against 9 measured levels in insulators, which are less surely assigned, HSE06 gave a value for 7, and was 0.54 eV off on average (8% of the insulator's calculated gap), mostly too low. That missed our marks, but beat predicting no change between like cases. Against 36 measured valence offsets at insulators, HSE06 was 0.73 eV off on average (36% of their size), mostly too low. That missed our marks, but beat predicting no change between like cases. HSE06's isotropic hyperfine couplings were a median of 22% from 9 measured ones. That missed our marks, but beat predicting no change between like cases. This stack's HSE06 barrier for holes from 4H-SiC into amorphous SiO₂, at its (0001) face, is 0.64 eV (23%) under the median of 4 laboratories' measurements, which span 1.1 eV. This stack's HSE06 barrier for electrons from the valence edge of 4H-SiC into amorphous SiO₂, at its (0001) face, is 0.72 eV (12%) under one laboratory's measurement. A 4×4 k-mesh moved r²SCAN's formation energies of seven defects by up to 0.03 eV (about 1%) in a stack on Si that is 12 Å wide, and a Si vacancy's by 0.18 eV (about 5%) in one of 11 Å. The search for forms had one round unless the method says two, and it can miss a lower one, above all in a glass. After one round, a harder search put some charge over 0.1 eV lower in r²SCAN in 18 of 70 random defects, by 0.55 eV on average (19% of those formation energies) and up to 1.3. After two, a third round did so in 8 of 50 others, by 0.47 eV on average (23% of those formation energies) and up to 1.0. A state with fewer than two unpaired electrons had our DFT code's light search for lower electronic states, and its standard one lowered none of 180 such states. In 139 defects, VASP's r²SCAN levels on the same structures differed by 0.02 eV on average (0.8% of the first layer's HSE06 gap). In 73 cases drawn at random, a wider search from another seed found a passivated form over 0.1 eV lower in r²SCAN for 21, by up to 3.44 eV (74% of its binding energy). In 69 cases, VASP's r²SCAN binding energy on the same structures differed by 0.03 eV on average (0.5%).", "notes": ["The stack was built round an H atom at this site, so a larger passivant may have less room than one that was there as the insulator grew.", "In each charge the search preferred forms in which the passivant stays as a cap on that atom. One with other bonds can be lower.", "Bare: The defect may have further levels in its own layer's wider gap, since a charge whose orbital lies in the bands of 4H-SiC can't be kept on it here.", "With the passivant: No other charge was run, as no form had an orbital at the defect that could take one in that range. This cell can't show a shallow level.", "With the passivant: The defect may have further levels in its own layer's wider gap, since a charge whose orbital lies in the bands of 4H-SiC can't be kept on it here."], "conventions": "Edges, levels and orbitals count from each functional's own valence edge of 4H-SiC, where that layer comes nearest to the bare defect. A built-in field makes that edge vary with depth, which moves any energy that changes the charge. A binding energy is what it takes to remove the passivant, and a reaction energy is negative where passivation gives energy off. An energy at an edge or at mid-gap has the Fermi level there in 4H-SiC, and each defect in its lowest held charge. Atoms keep their numbers in the clean stack, added ones follow those, and z runs across the layers. Each near atom is at its periodic image nearest the defect, so a bond may cross the cell's edge. An IAO charge is an atom's charge in our DFT code's intrinsic atomic orbitals.", "band_edges_eV": {"HSE06": {"4H-SiC": {"valence": 0.0, "conduction": 3.13}, "amorphous SiO₂": {"valence": -2.35, "conduction": 5.12}}, "HISS": {"4H-SiC": {"valence": 0.0, "conduction": 3.67}, "amorphous SiO₂": {"valence": -2.7, "conduction": 5.84}}, "TASK": {"4H-SiC": {"valence": 0.0, "conduction": 2.96}, "amorphous SiO₂": {"valence": -2.17, "conduction": 6.33}}, "r²SCAN": {"4H-SiC": {"valence": 0.0, "conduction": 2.6}, "amorphous SiO₂": {"valence": -1.92, "conduction": 4.44}}, "G₀W₀ from HSE06, in the bulk crystal, on HSE06's scale, with no like correction to the defect's levels": {"known_error": "G₀W₀'s edges aren't shown to be better than the hybrids'. It has no vertex terms or vibrations, its gap of Si is 1.41 eV, or 26% over the 1.12 measured at room temperature, and a start from r²SCAN made seven crystals' gaps 6 to 15% narrower.", "4H-SiC": {"valence": -0.68, "conduction": 3.01}}}, "binding_energy_eV": {"against a free Cl atom": {"with both in charge 0": {"HSE06": 4.64, "HISS": 4.7, "r²SCAN": 4.78}, "at the valence edge": {"HSE06": 2.58, "HISS": 2.29, "r²SCAN": 3.29}, "at mid-gap": {"HSE06": 4.14, "HISS": 4.13, "r²SCAN": 4.59}, "at the conduction edge": {"HSE06": 4.61, "HISS": 4.65, "r²SCAN": 4.78}}}, "reaction_energy_at_mid-gap_eV": {"exchanging atoms with Cl₂ molecules": {"HSE06": -2.84, "HISS": -2.92, "r²SCAN": -3.29}, "from HCl, giving off 1/2 H₂": {"HSE06": -1.86, "HISS": -1.9, "r²SCAN": -2.32}}, "effect on the gap of 4H-SiC": {"bare, it has a deep level in the gap; with the passivant, it is neutral across the gap": ["HSE06", "HISS", "r²SCAN"]}, "lowest_held_charges_as_the_Fermi_level_rises_through_that_gap": {"bare": {"HSE06": ["+1", "0", "−1"], "HISS": ["+1", "0", "−1"], "TASK": ["+1", "0"], "r²SCAN": ["+1", "0"]}, "passivated": {"HSE06": ["0"], "HISS": ["0"], "r²SCAN": ["0"]}}, "charge_transition_levels_eV": {"bare": {"+1/0": {"HSE06": 2.06, "HISS": 2.41, "TASK": 1.52, "r²SCAN": 1.5}, "0/−1": {"HSE06": 3.11, "HISS": 3.63, "TASK": 3.08, "r²SCAN": 2.72}}, "passivated": "No deep level was found."}, "agreement_of_the_functionals": {"spread_of_the_binding_energy_at_mid-gap": "0.46 eV, or 11% of HSE06's binding energy", "all_give_the_reaction_with_the_elements_one_sign": true, "all_give_one_effect_on_the_gap": true}, "bare_at_mid-gap_in_HSE06": [{"charge": "+1", "net_spin_moment_mu_B": 0, "atoms": [{"atom": "Si188", "bonds_angstrom": {"O274": 1.558, "O224": 1.594, "O276": 1.622, "O244": 1.756}, "bond_angles_degrees": [87.5, 101.1, 113.5, 114.1, 117.6, 117.8], "iao_charge": 1.84, "iao_charge_in_the_clean_stack": 1.55}], "new_bonds_angstrom": {"Si188–O244": 1.76}, "largest_move_of_a_host_atom_angstrom": {"within 5 Å": 0.95, "beyond": 0.1}, "included_correction_for_periodic_images_eV": 0.2}], "passivated_in_HSE06": [{"charge": "0", "net_spin_moment_mu_B": 0, "atoms": [{"atom": "Cl283", "bonds_angstrom": {"Si188": 2.014}, "iao_charge": -0.27}, {"atom": "Si188", "bonds_angstrom": {"O274": 1.597, "O276": 1.605, "O224": 1.645, "Cl283": 2.014}, "bond_angles_degrees": [105.8, 107.1, 107.9, 109.1, 111.4, 115.2], "iao_charge": 1.66, "iao_charge_in_the_clean_stack": 1.55}], "new_bonds_angstrom": {"Si188–Cl283": 2.01}, "largest_move_of_a_host_atom_angstrom": {"within 5 Å": 0.12, "beyond": 0.06}, "localised_orbitals": [{"eV": -2.07, "spin": "both", "filling": 1.0, "share_on_the_near_atoms": 0.49, "largest_shares": {"Cl283": 0.32, "O259": 0.06}}], "included_correction_for_periodic_images_eV": 0.0, "near_atoms_angstrom": {"Si188": [0.66, -0.63, -0.43], "Cl283": [-0.66, 0.63, 0.43], "O276": [2.02, -0.47, 0.41], "O274": [0.19, -2.15, -0.28], "O224": [0.97, -0.35, -2.02], "O248": [-1.4, -1.12, -2.33], "O245": [1.56, 2.46, -0.73], "Si205": [-0.08, -0.74, -3.19], "O259": [-2.88, -1.08, 1.2], "O235": [-0.7, 2.61, -1.98], "Si203": [3.49, -0.58, -0.26], "Si199": [-0.72, -3.43, -0.57], "Si218": [0.35, 3.45, -1.11], "O247": [3.7, 0.83, -1.03], "Si193": [-3.4, -1.97, -0.06], "O254": [-0.36, 3.94, 0.24], "O264": [-2.79, 1.09, -2.62], "O244": [3.51, -1.87, -1.24], "Si212": [-3.63, -0.45, 2.49]}}], "run_times": ["r²SCAN relaxation in our DFT code, 8 runs (281 to 282 atoms): 48 to 122 s each on 16 vCPUs (AMD EPYC).", "search of the defect's forms with the learned potential PET-MAD, 3 runs (281 to 282 atoms): 264 to 464 s each on 16 vCPUs (AMD EPYC).", "r²SCAN single point with a search for lower states in our DFT code, 5 runs (281 to 282 atoms): 100 to 152 s each on 16 vCPUs (AMD EPYC).", "r²SCAN rough single points on the proposed forms in our DFT code, 2 runs (281 to 282 atoms): 73 to 81 s each on 16 vCPUs (AMD EPYC).", "HSE06 relaxation in our DFT code (282 atoms): 221 s on 16 vCPUs (AMD EPYC).", "HSE06 single point with a search for lower states in our DFT code, 4 runs (281 to 282 atoms): 29 to 39 s each on one H200.", "HSE06 relaxation in our DFT code, 4 runs (281 to 282 atoms): 14 to 24 s each on one H200.", "HISS single point with a search for lower states in our DFT code, 4 runs (281 to 282 atoms): 45 to 70 s each on one H200.", "TASK single point with a search for lower states in our DFT code, 4 runs (281 to 282 atoms): 84 to 143 s each on 16 vCPUs (AMD EPYC).", "relaxations with a learned potential, and not DFT, 2 runs (282 atoms): 8 to 9 s each on one shared H100.", "HSE06 single point with a search for lower states in our DFT code (282 atoms): 34 s on one H100.", "HISS single point with a search for lower states in our DFT code (282 atoms): 50 s on one H100."]}